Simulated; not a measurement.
{"formula": "W2AlSi3", "space_group": "P4mm", "property": "plasma frequency and Fermi velocity", "method": {"name": "r²SCAN", "program": "The DFT code and BoltzTraP2 26.3.1", "known_error": "In our tests on 28 metals, its plasma frequencies missed the measured ones by 13% in the median and were mostly too high, most of all in the magnets Fe and FeSn, at 1.7 and 2.6 times the measured."}, "notes": ["BoltzTraP2 interpolated the bands from 234 irreducible k-points. The sums over the Fermi surface are at 300 K, without spin–orbit coupling. The plasma frequency is Drude's, unscreened. All electrons are taken to have one mean free path λ, which isn't calculated. Correlations that make electrons heavier are left out."], "values": {"plasma_frequency_eV": 3.57, "rms_fermi_velocity_1e5_m_per_s": 4.57, "resistivity_times_mean_free_path_1e-16_ohm_m2": 18.4, "lowest_plasma_frequency_eV": 2.28, "highest_plasma_frequency_eV": 4.06, "resistivity_times_mean_free_path_along_best_axis_1e-16_ohm_m2": 14.4, "resistivity_times_mean_free_path_along_worst_axis_1e-16_ohm_m2": 40.2}, "structure": {"cell": {"a": 3.212, "c": 8.036}, "sites": [["W", "1a", 0, 0, 0], ["W", "1b", 0.5, 0.5, 0.4832], ["Al", "1a", 0, 0, 0.6631], ["Si", "1a", 0, 0, 0.3307], ["Si", "1b", 0.5, 0.5, 0.1618], ["Si", "1b", 0.5, 0.5, 0.832]], "relaxed_in": "r²SCAN", "starting_structure": "a calculated one from the Materials Project"}, "ground_state": {"method": "r²SCAN", "program": "dft", "energy_above_hull_meV_per_atom": 11, "magnetic_order": "none"}, "notes_on_the_results": {"notes": ["The plasma frequency is 4.06 eV in the ab plane and 2.28 along c, with a root mean square of 3.57. On their own k-mesh, these sums have 0.32 states per eV and atom at the Fermi level.", "The resistivity times λ is 14.4 × 10⁻¹⁶ Ω m² in the ab plane and 40.2 along c, with a harmonic mean of 18.4."]}, "run_times": {"this_property": ["r²SCAN single point with band energies, 3 runs (6 atoms, 576 k-points): from 11 s (bands at 93 k-points) to 16 s (bands at 320 k-points) on 4 vCPUs, summing to 41 s.", "BoltzTraP2, band interpolation and Boltzmann transport, 2 runs (6 atoms, 4 bands): 3 s (93 irreducible k-points) and 3 s (234 irreducible k-points) on 4 vCPUs (AMD EPYC).", "Together these used 3.1 vCPU-minutes."]}}